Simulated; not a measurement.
{"formula": "VSe2Br2", "space_group": "P-1", "property": "one free layer's structure and bands, and the energy to peel it off the crystal", "method": {"name": "r²SCAN+rVV10, with HSE06 for the gap that is marked so", "program": "dft", "known_error": "Layers with moments or a Hubbard U are all but untested against measurement, and in our tests of r²SCAN+rVV10 on others its exfoliation energies lay within the wide scatter of measurements for three crystals and 35% under the one measurement for a fourth, the gaps of 11 monolayers were on average a fifth narrower than tunnelling spectra give on a substrate (which itself narrows them), and the ionisation energies of three dichalcogenides were within 0.15 eV of the usual values on a substrate, so that with the narrow gaps their affinities came out 0.4 to 0.6 eV too large, while wide-gap BN's ionisation energy was 1.5 eV too small. Those tests were all without HSE06."}, "notes": ["Here k is in the reciprocal vectors of the layer's cell.", "The layer's values leave out spin–orbit coupling.", "The free layer keeps the order of spins that it has within the crystal, and no other was tried.", "The shortest contact between the crystal's layers is Se–Br.", "The layer was relaxed with about 14 Å of vacuum between its images, keeping its symmetry, and wasn't tested for distortions or unstable vibrations. Its cell is converged to about 0.3% by its stress, with any steps made between relaxations in fixed cells.", "The space group and the ground state are the bulk crystal's, as are the sizes of the errors in the later notes, though their warnings about the method hold for the layer too.", "The remaining notes are on the crystal's structure and ground state.", "Without a U, the gap in r²SCAN+rVV10 of a compound with moments on an open d shell can be several times too narrow.", "r²SCAN+rVV10 can choose the wrong magnetic order, or give one to a crystal that really has none."], "caution": "Some of these results are doubtful; see the notes after them.", "structure": {"free_layer": {"layer_group_in_its_standard_setting": "c2/m11", "cell": {"a": 6.57, "b": 6.739, "gamma": 119.17}, "columns": ["element", "x", "y", "height_Å", "moment_within_its_sphere_μB"], "atoms": [["V", 0.3619, 0.7239, 0.0, -1.29], ["V", 0.6381, 0.2761, 0.0, 1.29], ["Se", 0.4988, 0.0, -2.023, 0.0], ["Se", 0.7799, 0.0, -0.739, 0.0], ["Se", 0.2201, 0.0, 0.739, 0.0], ["Se", 0.5012, 0.0, 2.023, 0.0], ["Br", 0.3959, 0.4243, -1.509, -0.02], ["Br", 0.9716, 0.5757, -1.509, 0.02], ["Br", 0.0284, 0.4243, 1.509, -0.02], ["Br", 0.6041, 0.5757, 1.509, 0.02]], "relaxed_in": "r²SCAN+rVV10"}, "bulk_crystal": {"cell": {"a": 6.571, "b": 6.746, "c": 7.171, "alpha": 67.79, "beta": 69.13, "gamma": 60.93}, "sites": [["V", "2i", 0.136, 0.2246, 0.0012], ["Se", "2i", 0.0815, 0.5869, 0.6877], ["Se", "2i", 0.2512, 0.4661, 0.1168], ["Br", "2i", 0.1649, 0.9884, 0.7693], ["Br", "2i", 0.4147, 0.8572, 0.2319]], "relaxed_in": "r²SCAN+rVV10", "starting_structure": "a guess, made by putting other elements into another crystal's structure, and relaxing or resizing it with learned potentials"}}, "values": {"exfoliation_energy_meV_per_Å2": 15.4, "exfoliation_energy_meV_per_atom": 60, "layer_band_gap_eV": 1.43, "layer_gap_is_direct": null, "layer_least_direct_gap_eV": 1.44, "layer_least_direct_gap_at": "k = (0.5, 0)", "layer_band_gap_hse06_eV": 2.34, "layer_ionisation_energy_eV": 5.92, "layer_electron_affinity_eV": 4.49, "layer_magnetic_order": "antiferromagnetic", "layer_thickness_between_outermost_nuclei_Å": 4.05, "layer_strain_when_freed_percent": {"least": -0.2, "greatest": 0.0}, "layer_spacing_in_the_crystal_Å": 6.49, "shortest_contact_between_layers_Å": 3.62}, "ground_state": {"method": "r²SCAN+rVV10", "program": "dft", "energy_above_hull_meV_per_atom": 68, "magnetic_order": "antiferromagnetic"}, "notes_on_the_results": {"notes": ["The layer's gap comes out indirect, with its valence top at k = (0.5, 0) and its conduction bottom at a point near k = (0.33, 0.33), but by under 0.1 eV, too little for the method to settle.", "In HSE06, by the DFT code, at the same positions and without spin–orbit coupling, the layer's gap is 2.34 eV. The crystal's gap in HSE06 is 2.10 eV.", "Another pattern of opposed spins may be lower in the crystal.", "The remaining notes are on the crystal's structure and ground state.", "Against the structure on which the magnetic orders were first compared, the lowest one's relaxation strains the crystal by up to 1.1% and shifts atoms by up to 0.05 Å."]}, "run_times": {"this_property": ["r²SCAN+rVV10 single point, 9 runs (10 atoms, spin-polarised): from 13 s to 30 s (both of those: 80 k-points) on 16 vCPUs (Intel Xeon), summing to 2.9 min.", "r²SCAN+rVV10 single point (10 atoms, 16 k-points, spin-polarised, cell with vacuum): 30 s on 4 vCPUs (Intel Xeon).", "r²SCAN+rVV10 relaxation in a fixed cell, 5 runs (10 atoms, 16 k-points, spin-polarised, cell with vacuum): from 17 s to 29 s (both of those: 4 steps) on 16 vCPUs (Intel Xeon), summing to 2.0 min.", "r²SCAN+rVV10 single point with band energies, 3 runs (10 atoms, 16 k-points, spin-polarised, cell with vacuum): from 29 s (bands at 36 k-points) to 57 s (bands at 65 k-points) on 16 vCPUs (Intel Xeon), summing to 2.0 min.", "HSE06 single point with band energies (10 atoms, 12 k-points, bands at 3 k-points, spin-polarised, cell with vacuum): 37 s on 32 vCPUs (AMD EPYC).", "HSE06 single point with band energies (10 atoms, 36 k-points, bands at 6 k-points, spin-polarised): 40 s on 16 vCPUs (Intel Xeon).", "Together these used 2.4 vCPU-hours."]}}